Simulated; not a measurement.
{"title": "Diffusion of N through ZrB₂, as an interstitial", "series": ["Light impurities in ZrB₂, between the sites", "N in conducting borides, oxides and phosphides, between the sites"], "method": "Plane-wave PAW DFT in VASP 6.6.1, in a neutral periodic cell of the ideal crystal, of fixed size, with no spin–orbit coupling. The supercells have no spin, though PBEsol tested the guest's main structures for a moment. The learned potentials PET-OMat-S 1.0 and PET-MAD-S 1.6 proposed structures and shaped the optimiser's steps, and give none of the values. r²SCAN relaxed them with quicker settings: a coarse 2×2×2 k-mesh, a smearing of 0.2 eV, a cutoff of 400 eV, and softer PAW datasets, some with fewer semicore shells. Those also gave the guest's force constants, by central differences with the host held still. Its final energies are single points at 500 eV, with the recommended or harder datasets, on a 5×5×4 mesh in the coarse mesh's density (Harris's energy), extrapolated from a smearing of 0.1 eV to none. For those each structure was given any symmetry that it had within 0.1 Å, and stretched to those datasets' lattice, which was relaxed at 800 eV. r²SCAN+rVV10, PBEsol and RPBE gave single points at those structures on the coarse mesh, stretched to each one's own lattice (for r²SCAN+rVV10 only to first order, by the pressure), and take r²SCAN's correction for the mesh and its force constants. Each relaxed its own gases and elements.", "search": "Between them the potentials found 9 forms and tried 109 paths. r²SCAN's runs on those that could matter numbered 36 for single points, 3 for relaxations and 7 for searches for saddles. Each new saddle that converged was followed down to its ends. Twenty random cases were searched again, harder and from another seed but with the same potentials. They gave no path that was over 0.02 eV (1%) lower. The guest may push out a host atom that stays near, but the crystal has no other defect. In a real film, grain boundaries are often much faster than the lattice.", "definitions": "A migration barrier is the highest saddle of the lowest path found on which the guest can travel without end in those directions, over its lowest form. Directions are on the conventional cell's three axes. The diffusivity is a lone interstitial's, from harmonic transition-state theory for each hop found, summed over the crystal's network of them. It counts only the guest's own vibrations, and leaves out the host's, tunnelling, recrossing, expansion, melting and changes of phase. The theory fails where a barrier is under a few kT, and an error of 0.1 eV is 0.75 decades at 400 °C. The activation energy and D₀ are those of the tangent to ln D against 1/kT. The permeability is the interstitials' steady flux times a film's thickness, with 1 bar of each named gas on one side and no guest on the other. It assumes a dilute solution, surfaces in equilibrium with the gases, and that no compound of the guest forms, so under a reactive gas it's only a coefficient, to be scaled down to the guest's real activity. A relaxation volume is the defect's swelling of the crystal at a fixed shape: the rise in the cell's pressure times its volume, over the bulk modulus for an even scaling of the perfect crystal. A free crystal's can differ much where the crystal is anisotropic or its atoms shift under pressure, and a small one even in sign. The strain energy is roughly what the even swelling would release, and hasn't been taken off.", "known_errors": "The main method was set against measurements of B, C, N or O in compounds: 1 of its activation energies was off by 8% (0.17 eV too high). That had too few cases for a verdict. Any other quantity here is unchecked. In tests, a still finer mesh moved barriers by up to 0.04 eV (3%) in eight cases, harder datasets at 600 eV by up to 0.01 eV (1%) in six, and a self-consistent density by as much in five. The fine mesh's own correction can be 0.2 eV (about 10%), so the path that the coarse one chose may not be quite the lowest. The cell's size wasn't tested. Relaxation volumes come from the coarse mesh, and were up to 12% off for five interstitials, and probably about 20% for copper's vacancy, though one doubtful test gave 50%. A hop that seemed to lie well under the highest had only one single point, which can miss its top.", "host": {"name": "ZrB₂", "structure": "AlB₂ type", "space_group": "P6/mmm (191)", "r²SCAN lattice constants, Å": [3.168, 3.168, 3.551], "r²SCAN bulk modulus, under a uniform stretch with no relaxation, GPa": 243, "supercell": "192 sites, about 13 Å or more from their images", "formation energy, eV per atom": {"r²SCAN": -1.07, "r²SCAN+rVV10": -1.09, "PBEsol": -1.08, "RPBE": -0.99}, "r²SCAN mean Bader charges, e": {"Zr": 1.62, "B": -0.81}}, "traps": "In r²SCAN, the B vacancy binds this guest by 2.86 eV. In r²SCAN, the Zr vacancy binds this guest by 0.90 eV. Such traps lower the effective diffusivity, but not the steady permeation by interstitials.", "values": {"migration barrier within the (0 0 1) plane, eV": {"static": {"r²SCAN": 1.56, "r²SCAN+rVV10": 1.55, "PBEsol": 1.53, "RPBE": 1.44}, "with zero-point energies": {"r²SCAN": 1.54, "r²SCAN+rVV10": 1.52, "PBEsol": 1.51, "RPBE": 1.42}}, "migration barrier in all three dimensions, eV": {"static": {"r²SCAN": 1.89, "r²SCAN+rVV10": 1.86, "PBEsol": 1.68, "RPBE": 1.73}, "with zero-point energies": {"r²SCAN": 1.86, "r²SCAN+rVV10": 1.83, "PBEsol": 1.65, "RPBE": 1.7}}, "agreement": "r²SCAN, r²SCAN+rVV10, PBEsol and RPBE put the lowest static barrier from 1.44 to 1.56 eV, a spread of 8% of r²SCAN's value.", "diffusivity in the fastest direction": {"direction, in r²SCAN at 400 °C": "within the (0 0 1) plane", "log₁₀ D, with D in m²/s": {"100 °C": {"r²SCAN": -27.9, "r²SCAN+rVV10": -27.7, "PBEsol": -27.5, "RPBE": -26.3}, "400 °C": {"r²SCAN": -18.6, "r²SCAN+rVV10": -18.5, "PBEsol": -18.4, "RPBE": -17.7}, "800 °C": {"r²SCAN": -14.2, "r²SCAN+rVV10": -14.2, "PBEsol": -14.1, "RPBE": -13.7}}, "activation energy at 400 °C, eV": {"r²SCAN": 1.55, "r²SCAN+rVV10": 1.53, "PBEsol": 1.52, "RPBE": 1.43}, "log₁₀ D₀ at 400 °C, with D₀ in m²/s": {"r²SCAN": -7.0, "r²SCAN+rVV10": -7.0, "PBEsol": -7.0, "RPBE": -7.0}}, "diffusivity in the slowest direction": {"direction, in r²SCAN at 400 °C": "along [0 0 1]", "log₁₀ D, with D in m²/s": {"100 °C": {"r²SCAN": -31.5, "r²SCAN+rVV10": -31.2, "PBEsol": -28.8, "RPBE": -29.4}, "400 °C": {"r²SCAN": -20.3, "r²SCAN+rVV10": -20.1, "PBEsol": -18.8, "RPBE": -19.1}, "800 °C": {"r²SCAN": -15.0, "r²SCAN+rVV10": -14.9, "PBEsol": -14.1, "RPBE": -14.3}}, "activation energy at 400 °C, eV": {"r²SCAN": 1.87, "r²SCAN+rVV10": 1.85, "PBEsol": 1.66, "RPBE": 1.71}, "log₁₀ D₀ at 400 °C, with D₀ in m²/s": {"r²SCAN": -6.3, "r²SCAN+rVV10": -6.3, "PBEsol": -6.3, "RPBE": -6.3}}, "log₁₀ of the permeability in the fastest direction, in atoms m⁻¹ s⁻¹": {"under N₂": {"100 °C": {"r²SCAN": -42.3, "r²SCAN+rVV10": -41.0, "PBEsol": -40.4, "RPBE": -46.4}, "400 °C": {"r²SCAN": -15.6, "r²SCAN+rVV10": -14.9, "PBEsol": -14.5, "RPBE": -17.9}, "800 °C": {"r²SCAN": -3.2, "r²SCAN+rVV10": -2.7, "PBEsol": -2.5, "RPBE": -4.6}}, "under NH₃ and H₂": {"100 °C": {"r²SCAN": -45.6, "r²SCAN+rVV10": -44.4, "PBEsol": -46.9, "RPBE": -47.4}, "400 °C": {"r²SCAN": -14.9, "r²SCAN+rVV10": -14.2, "PBEsol": -15.6, "RPBE": -15.9}, "800 °C": {"r²SCAN": -0.4, "r²SCAN+rVV10": 0.0, "PBEsol": -0.9, "RPBE": -1.1}}}}, "the lowest form, in r²SCAN": {"form": "The guest lies 0.91 Å from the nearest site, which is one of B.", "guest's nearest atoms' distances, Å": {"B": [1.37, 1.37]}, "guest's Bader charge, e": -2.3, "guest's Bader volume, Å³": 9.9, "quanta of the guest's vibrations, meV": [39, 43, 161], "relaxation volume, Å³": 10.5, "strain energy of the fixed cell, eV": 0.04, "atoms around the guest (x y z from it, Å)": "B 1.19 -0.69 0.00; B -1.19 0.69 0.00; Zr -0.78 -1.34 -1.73; Zr 0.78 1.34 -1.73; Zr -0.78 -1.34 1.73; Zr 0.78 1.34 1.73; B -2.54 -0.40 0.00; B 2.54 0.40 0.00; B -0.92 2.40 0.00; B 0.92 -2.40 0.00; B -0.77 -3.19 0.00; B -2.38 -2.26 0.00; B 2.38 2.26 0.00; B 0.77 3.19 0.00; Zr -2.45 1.42 -1.82; Zr 2.45 -1.42 -1.82; Zr -2.45 1.42 1.82; Zr 2.45 -1.42 1.82"}, "the highest saddle for travel within the (0 0 1) plane, in r²SCAN": {"on a hop in which": "the guest moves 1.58 Å", "form": "The guest lies 1.18 Å from the nearest site, which is one of B.", "guest's nearest atoms' distances, Å": {"B": [1.42]}, "guest's Bader charge, e": -1.89, "guest's Bader volume, Å³": 9.1, "quanta of the guest's vibrations across the path, meV": [93, 105], "relaxation volume, Å³": 11.3, "strain energy of the fixed cell, eV": 0.05, "atoms around the guest (x y z from it, Å)": "B 0.00 0.35 1.38; Zr -1.71 -0.72 -0.70; Zr 1.71 -0.72 -0.70; B 0.00 -1.63 1.22; Zr 0.00 2.04 -0.60; B 1.68 1.23 1.31; B -1.68 1.23 1.31; B 0.00 0.23 -2.54; B 0.00 -1.60 -2.44; B 1.58 1.14 -2.42; B -1.58 1.14 -2.42; B -1.58 -2.48 1.15; B 1.58 -2.48 1.15; B -3.18 0.25 1.18; B 3.18 0.25 1.18; Zr -1.60 -0.67 2.96; Zr 1.60 -0.67 2.96; Zr 0.00 -3.42 -0.64"}, "the highest saddle for travel in all three dimensions, in r²SCAN": {"on a hop in which": "the guest moves 0.97 Å", "form": "The guest lies 1.68 Å from the nearest site, which is one of B.", "guest's nearest atoms' distances, Å": {"B": [1.57, 1.78], "Zr": [1.99, 1.99, 1.99]}, "guest's Bader charge, e": -1.87, "guest's Bader volume, Å³": 8.8, "quanta of the guest's vibrations across the path, meV": [93, 93], "relaxation volume, Å³": 10.2, "strain energy of the fixed cell, eV": 0.04, "atoms around the guest (x y z from it, Å)": "B 0.00 0.00 -1.57; B 0.00 0.00 1.78; Zr 0.00 -1.99 0.11; Zr -1.72 0.99 0.11; Zr 1.72 0.99 0.11; B -1.66 -0.96 -1.75; B 0.00 1.91 -1.75; B 1.66 -0.96 -1.75; B -1.63 -0.94 1.92; B 0.00 1.88 1.92; B 1.63 -0.94 1.92"}, "path": {"about": "These hops can be repeated without end, with any steps between forms that differ by under 0.35 Å, which are taken to have no barrier and aren't listed. Energies here are r²SCAN's with the quicker settings, which can be 0.1 eV or more off, over form A, which is the lowest. A form with no energy wasn't fully relaxed in DFT, and its shape may be a learned potential's.", "forms": {"A": {"energy, eV": 0.0, "form": "The guest lies 0.91 Å from the nearest site, which is one of B.", "guest's nearest atoms' distances, Å": {"B": [1.37, 1.37]}}, "B": {"energy, eV": 1.3, "form": "The guest lies 1.29 Å from the nearest site, which is one of B.", "guest's nearest atoms' distances, Å": {"B": [1.43]}}}, "hops": [{"from": "A", "to": "B", "in which": "the guest moves 1.58 Å", "top, eV": 1.46}, {"from": "B", "to": "A", "in which": "the guest moves 1.58 Å", "top, eV": 1.46}]}, "run_times": ["a perfect crystal, relaxed in r²SCAN in VASP, 4 runs (2 to 12 atoms): 45 to 417 s each on 32 vCPUs (AMD EPYC, Intel Xeon).", "a perfect crystal, relaxed in PBEsol in VASP, 3 runs (2 to 12 atoms): 96 to 209 s each on 32 vCPUs (AMD EPYC, Intel Xeon).", "a perfect crystal, relaxed in RPBE in VASP, 3 runs (2 to 12 atoms): 82 to 324 s each on 32 vCPUs (AMD EPYC).", "a perfect crystal, relaxed in r²SCAN+rVV10 in VASP, 3 runs (2 to 12 atoms): 112 to 400 s each on 32 vCPUs (AMD EPYC, Intel Xeon).", "a reference gas, relaxed in r²SCAN in VASP, with its vibrations, 3 runs (2 to 4 atoms): 197 to 542 s each on 16 vCPUs (AMD EPYC).", "a reference gas, relaxed in PBEsol in VASP, with its vibrations, 3 runs (2 to 4 atoms): 131 to 211 s each on 16 vCPUs (AMD EPYC).", "a reference gas, relaxed in RPBE in VASP, with its vibrations, 3 runs (2 to 4 atoms): 90 to 210 s each on 16 vCPUs (AMD EPYC).", "a reference gas, relaxed in r²SCAN+rVV10 in VASP, with its vibrations, 3 runs (2 to 4 atoms): 550 to 1,448 s each on 16 vCPUs (AMD EPYC).", "single points in r²SCAN and r²SCAN+rVV10 in VASP, with Bader charges by critic2, and r²SCAN's levels on the fine mesh, 4 runs (192 to 193 atoms): 3,066 to 17,487 s each on 32 vCPUs (AMD EPYC, Intel Xeon).", "a PBEsol single point in VASP, on the coarse mesh, 4 runs (192 to 193 atoms): 1,111 to 1,321 s each on 16 vCPUs (AMD EPYC, Intel Xeon).", "a RPBE single point in VASP, on the coarse mesh, 4 runs (192 to 193 atoms): 1,360 to 1,755 s each on 16 vCPUs (AMD EPYC, Intel Xeon).", "a search for forms and paths with the learned potential PET-OMat-S 1.0, which only proposes structures (193 atoms): 2,810 s on 8 vCPUs (AMD EPYC).", "a search for forms and paths with the learned potential PET-MAD-S 1.6, which only proposes structures (193 atoms): 5,311 s on 8 vCPUs (Intel Xeon).", "the choice of the next runs, with any further paths from the learned potential PET-OMat-S 1.0, 12 runs: 2 to 3 s each on 4 vCPUs (AMD EPYC, Intel Xeon).", "a r²SCAN single point in VASP, to screen a proposed structure, 36 runs (193 atoms): 733 to 2,114 s each on 16 vCPUs (AMD EPYC, Intel Xeon).", "a r²SCAN relaxation in VASP, with the guest's force constants, 3 runs (193 atoms): 3,611 to 6,765 s each on 32 vCPUs (AMD EPYC, Intel Xeon).", "a r²SCAN search for a saddle in VASP, with the guest's force constants and a descent to its ends, 5 runs (193 atoms): 2,697 to 9,808 s each on 32 vCPUs (AMD EPYC, Intel Xeon).", "a r²SCAN search for a saddle in VASP, from an elastic band, with the guest's force constants and a descent to its ends, 2 runs (193 atoms): 20,121 to 23,263 s each on 32 vCPUs (AMD EPYC).", "PBEsol single points in VASP, with and without spin, 2 runs (193 atoms): 2,596 to 2,906 s each on 16 vCPUs (AMD EPYC)."]}